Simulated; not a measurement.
{"defect": "a dangling bond on As, backed by one As, one Ga and one In", "passivant": "Br", "place": "0.9 Å into the In₀.₅Ga₀.₅As from interface 1, the upper As-terminated (001) face of In₀.₅Ga₀.₅As under Al₂O₃", "stack": "Al₂O₃ on As-terminated In₀.₅Ga₀.₅As(001)", "series": ["one dangling bond's passivants (at H105, a dangling bond on As, backed by one As, one Ga and one In) in a stack of Al₂O₃ on As-terminated In₀.₅Ga₀.₅As(001), by the passivant", "Br on the dangling bonds in a stack of Al₂O₃ on As-terminated In₀.₅Ga₀.₅As(001)"], "model": "The clean cell has 247 atoms and is 11.8 × 11.7 Å in the plane. It repeats 20 Å of In₀.₅Ga₀.₅As and 12 Å of amorphous Al₂O₃, with no vacuum. The cell is a periodic stack of 20 Å of In₀.₅Ga₀.₅As(001), at its own r²SCAN lattice in the plane, and 12 Å of amorphous Al₂O₃, of about 3.2 g/cm³. The alloy is ordered, with In and Ga in alternate planes that are normal to the interface. The channel's two faces have 13 As–Al and 4 As–H bonds, and 4 As–As between their own atoms. The film has just enough oxygen to close every shell. The learned potentials NEP89 and PET-MAD melted the film and cooled it over about 110 ps, with restraints that kept the faces' chosen bonds, the layers and a small dipole, and kept it from crystallising. It was chosen from several such quenches for a clean gap and a weak field in the channel, in r²SCAN. r²SCAN made and undid 12 defects in it, to let it settle, and relaxed its atoms and its period. A real interface has many local structures, and this is only one model. Its faces' As was allowed to bond to the film's metal but not to O, which sets a large dipole. Seven As atoms there are threefold. In HSE06 the film's bands, and probably its defects' levels with them, lie 1.7 eV lower against the channel than on a cation-terminated (001) face, and the barrier for electrons is 1.1 eV in place of 2.8. Measured barriers are nearer the latter.", "method": "Plane-wave PAW DFT in our DFT code, with waves that fade out about a cutoff of 510 eV and end at 561, the one k-point (¼, ¼, ¼) and 0.01 eV of Gaussian smearing. The meta-GGA r²SCAN and the screened hybrid HSE06 each relaxed all the atoms, at a fixed lattice. The learned potential PET-MAD, which knows no charge, relaxed 8 starts of the bare defect and 42 with the passivant, and proposed their forms. Rough neutral single points, and then the relaxed states' orbitals, suggested which charges could be stable with the Fermi level between about -1.6 and 1.4 eV on HSE06's scale below. No charge past ±4 was tried, nor past ±2 in a cell that differs from the clean one only by an O atom or an added H. r²SCAN relaxed the likeliest forms, and any that were built by rule, with the charge +1, 0 or −1 when bare and 0 or −1 with the passivant. In each charge that the passivated one held, it also relaxed any new form among the lowest two that another learned potential found from those forms and 32 or more distortions. For the passivated defect that search had two rounds, whose starts and forms are counted together, repeats included. The second had more and other distortions, and handed up to twice as many forms to r²SCAN. HSE06 relaxed the lowest of them, and further starts. Each charge's lowest state was then solved again with a free spin and a search for lower electronic states. A charge counts only if it stays at the defect, and its periodic images are removed by this study's own solution of Komsa and Pasquarello's model for layered dielectrics. The single points are only of the charges that HSE06 holds. So small a cell can't show a shallow level. A layer's band edges are calculated apart, in the same functional on a k-mesh, and lined up by the potential at its inner atoms. They are the bulk material's, and lack a thin layer's confinement, though a monolayer's are those of the lone sheet. A crystal's have r²SCAN's shift from spin–orbit coupling, which nothing else has, and a glass's lie in the tails of its bands. No energy has vibrations or temperature.", "known_errors": "Against 10 measured activation energies of H₂'s reaction with dangling bonds and of the H's loss, with zero-point terms, HSE06 was 0.35 eV off on average (16% of their size). That missed our marks, but beat predicting no change between like cases. The others' mean misses were: HISS 0.36 eV (17%), r²SCAN 0.39 eV (18%). At the Si and Ge of a channel, its barriers counted from H₂ in the gas were on average 0.33 eV too low (21%), and its energies to free an H atom 0.48 eV too high (18%). Some of the measured barriers count from H₂ dissolved in the oxide, which could move that first error by 0.1 eV (6%) either way. Those are all in Si, SiGe, SiC or SiO₂, and no other material's, passivant's or step's energy was checked. r²SCAN's anharmonic X–H stretches were on average 2.6% from 12 measured ones, some of them on free surfaces. That failed our check, as it did no better between like cases than predicting no change. Against 10 measured levels of dangling bonds at Si and SiC under SiO₂, HSE06 was 0.58 eV off on average (28% of the gap). That failed our check, as it did no better between like cases than predicting no change. On Si its +1/0 levels were on average 0.31 eV too low (28%), and its 0/−1 levels 0.13 eV too high (12%). On SiC those of a C adatom over a second-layer C, which may not be the measured centre, were 2.01 eV too high (62%). Against 46 measured levels of main-group defects in bulk crystals, placed in the middle of such stacks' channels, HSE06 gave a value for 43, and was 0.13 eV off on average (7% of the gap). That missed our marks, but beat predicting no change between like cases. Against 24 measured levels of transition metals placed likewise, HSE06 was 0.18 eV off on average (13% of the gap). That passed our check. Against 9 measured levels in insulators, which are less surely assigned, HSE06 gave a value for 7, and was 0.54 eV off on average (8% of the insulator's calculated gap), mostly too low. That missed our marks, but beat predicting no change between like cases. Against 36 measured valence offsets at insulators, HSE06 was 0.73 eV off on average (36% of their size), mostly too low. That missed our marks, but beat predicting no change between like cases. HSE06's isotropic hyperfine couplings were a median of 22% from 9 measured ones. That missed our marks, but beat predicting no change between like cases. This stack's HSE06 barrier for holes from In₀.₅Ga₀.₅As into amorphous Al₂O₃, as a mean over its interfaces, is 1.17 eV (44%) over one laboratory's measurement. This stack's HSE06 barrier for electrons from the valence edge of In₀.₅Ga₀.₅As into amorphous Al₂O₃, as a mean over its interfaces, is 1.76 eV (52%) under the median of 2 laboratories' measurements. A 4×4 k-mesh moved r²SCAN's formation energies of seven defects by up to 0.03 eV (about 1%) in a stack on Si that is 12 Å wide, and a Si vacancy's by 0.18 eV (about 5%) in one of 11 Å. The search for forms had one round unless the method says two, and it can miss a lower one, above all in a glass. After one round, a harder search put some charge over 0.1 eV lower in r²SCAN in 18 of 70 random defects, by 0.55 eV on average (19% of those formation energies) and up to 1.3. After two, a third round did so in 8 of 50 others, by 0.47 eV on average (23% of those formation energies) and up to 1.0. A state with fewer than two unpaired electrons had our DFT code's light search for lower electronic states, and its standard one lowered none of 180 such states. In 139 defects, VASP's r²SCAN levels on the same structures differed by 0.02 eV on average (0.8% of the first layer's HSE06 gap). In 73 cases drawn at random, a wider search from another seed found a passivated form over 0.1 eV lower in r²SCAN for 21, by up to 3.44 eV (74% of its binding energy). In 69 cases, VASP's r²SCAN binding energy on the same structures differed by 0.03 eV on average (0.5%).", "notes": ["The stack was built round an H atom at this site, so a larger passivant may have less room than one that was there as the insulator grew.", "In each charge the search preferred forms in which the passivant stays as a cap on that atom. One with other bonds can be lower.", "In HSE06 the passivant isn't only a cap, as it also bonds to other atoms: in charge 0, Al200. Such a charge's energies aren't those of one bond.", "Bare: In r²SCAN the search found a lower electronic state for charge +1, whose energy is given without a relaxation of its own.", "Bare: At a level outside the gap of In₀.₅Ga₀.₅As, one of the two charges would in time give its carrier to those bands. It stays at the defect here, since this thin cell's gap is wider or its own atoms hold it.", "With the passivant: None of the other charges that were tried gave HSE06 a deep level in that range. This cell can't show a shallow level."], "conventions": "Edges, levels and orbitals count from each functional's own valence edge of In₀.₅Ga₀.₅As, where that layer comes nearest to the bare defect. A built-in field makes that edge vary with depth, which moves any energy that changes the charge. A binding energy is what it takes to remove the passivant, and a reaction energy is negative where passivation gives energy off. An energy at an edge or at mid-gap has the Fermi level there in In₀.₅Ga₀.₅As, and each defect in its lowest held charge. Atoms keep their numbers in the clean stack, added ones follow those, and z runs across the layers. Each near atom is at its periodic image nearest the defect, so a bond may cross the cell's edge. An IAO charge is an atom's charge in our DFT code's intrinsic atomic orbitals.", "band_edges_eV": {"HSE06": {"In₀.₅Ga₀.₅As": {"valence": 0.0, "conduction": 0.52}, "amorphous Al₂O₃": {"valence": -4.07, "conduction": 1.37}}, "HISS": {"In₀.₅Ga₀.₅As": {"valence": 0.0, "conduction": 0.84}, "amorphous Al₂O₃": {"valence": -4.67, "conduction": 1.84}}, "TASK": {"In₀.₅Ga₀.₅As": {"valence": 0.0, "conduction": 0.83}, "amorphous Al₂O₃": {"valence": -3.77, "conduction": 2.35}}, "r²SCAN": {"In₀.₅Ga₀.₅As": {"valence": 0.0, "conduction": 0.19}, "amorphous Al₂O₃": {"valence": -3.41, "conduction": 0.96}}, "G₀W₀ from HSE06, in the bulk crystal, on HSE06's scale, with no like correction to the defect's levels": {"known_error": "G₀W₀'s edges aren't shown to be better than the hybrids'. It has no vertex terms or vibrations, its gap of Si is 1.41 eV, or 26% over the 1.12 measured at room temperature, and a start from r²SCAN made seven crystals' gaps 6 to 15% narrower.", "In₀.₅Ga₀.₅As": {"valence": -0.53, "conduction": 0.14}}}, "binding_energy_eV": {"against a free Br atom": {"at the valence edge": {"HISS": 2.11, "r²SCAN": 2.09}, "at mid-gap": {"HSE06": 1.91, "HISS": 2.02, "r²SCAN": 2.0}, "at the conduction edge": {"HSE06": 1.65, "HISS": 1.6, "r²SCAN": 1.9}}}, "reaction_energy_at_mid-gap_eV": {"exchanging atoms with Br₂ molecules": {"HSE06": -0.77, "HISS": -0.95, "r²SCAN": -0.85}, "from HBr, giving off 1/2 H₂": {"HSE06": -0.23, "HISS": -0.39, "r²SCAN": -0.32}}, "effect on the gap of In₀.₅Ga₀.₅As": {"bare, it has a deep level in the gap; with the passivant, it is neutral across the gap": ["HSE06", "HISS"], "bare, it has the charge −1 across the gap, as a fixed charge or an ionised acceptor; with the passivant, it is neutral across the gap": ["r²SCAN"]}, "lowest_held_charges_as_the_Fermi_level_rises_through_that_gap": {"bare": {"HSE06": ["0", "−1"], "HISS": ["0", "−1"], "TASK": ["0", "−1"], "r²SCAN": ["−1"]}, "passivated": {"HSE06": ["0"], "HISS": ["0"], "r²SCAN": ["0"]}}, "charge_transition_levels_eV": {"passivated": "No deep level was found."}, "agreement_of_the_functionals": {"spread_of_the_binding_energy_at_mid-gap": "0.11 eV, or 6% of HSE06's binding energy", "all_give_the_reaction_with_the_elements_one_sign": true, "all_give_one_effect_on_the_gap": false}, "bare_at_mid-gap_in_HSE06": [{"charge": "−1", "net_spin_moment_mu_B": 0, "atoms": [{"atom": "As99", "bonds_angstrom": {"Ga92": 2.514, "As104": 2.521, "In91": 2.601}, "bond_angles_degrees": [96.7, 101.8, 112.6], "iao_charge": -0.21, "iao_charge_in_the_clean_stack": 0.06}], "largest_move_of_a_host_atom_angstrom": {"within 5 Å": 0.51, "beyond": 0.11}, "included_correction_for_periodic_images_eV": 0.05}], "passivated_in_HSE06": [{"charge": "0", "net_spin_moment_mu_B": 0, "atoms": [{"atom": "Br248", "bonds_angstrom": {"As99": 2.371, "Al200": 2.737}, "bond_angles_degrees": [135.3], "iao_charge": -0.07}, {"atom": "As99", "bonds_angstrom": {"Br248": 2.371, "As104": 2.464, "Ga92": 2.624, "In91": 2.641}, "bond_angles_degrees": [89.5, 97.3, 106.1, 109.6, 123.5, 124.1], "iao_charge": 0.17, "iao_charge_in_the_clean_stack": 0.06}], "new_bonds_angstrom": {"As99–Br248": 2.37, "Al200–Br248": 2.74}, "largest_move_of_a_host_atom_angstrom": {"within 5 Å": 0.44, "beyond": 0.13}, "included_correction_for_periodic_images_eV": 0.0, "near_atoms_angstrom": {"Br248": [0.53, -0.08, 1.06], "As99": [-0.53, 0.08, -1.06], "As104": [-2.4, 1.53, -0.36], "Ga92": [1.71, 1.0, -2.08], "In91": [-1.6, -2.25, -1.7], "Al200": [0.9, -2.07, 2.9], "O153": [0.19, -3.34, 1.66], "As100": [3.43, 1.68, -0.36], "O170": [1.49, -0.5, 3.54], "O229": [-0.83, -1.56, 3.55], "In89": [-1.27, 3.61, -1.58], "As83": [0.22, 2.4, -3.44], "O217": [-1.51, 0.93, 3.81], "Al185": [-0.12, -0.13, 4.38], "O128": [2.62, -2.78, 2.43], "As88": [-3.1, -0.8, -3.3], "Ga96": [-4.32, 0.84, -1.87], "In75": [-1.4, 0.73, -4.66], "Al119": [2.99, 0.35, 4.0]}}], "charges_tried_and_not_held_with_the_passivant": {"HSE06": {"−1": "the charge or a change of bonds went elsewhere in the stack"}, "r²SCAN": {"−1": "the charge or a change of bonds went elsewhere in the stack"}}, "run_times": ["r²SCAN relaxation in our DFT code, 6 runs (246 to 247 atoms): 70 to 496 s each on 16 vCPUs (AMD EPYC).", "search of the defect's forms with the learned potential PET-MAD, 3 runs (246 to 247 atoms): 125 to 227 s each on 16 vCPUs (AMD EPYC, Intel Xeon).", "r²SCAN single point with a search for lower states in our DFT code (247 atoms): 108 s on 32 vCPUs (AMD EPYC).", "r²SCAN rough single points on the proposed forms in our DFT code, 2 runs (246 to 247 atoms): 52 to 206 s each on 16 vCPUs (AMD EPYC).", "r²SCAN single point with a search for lower states in our DFT code, 2 runs (246 to 247 atoms): 15 to 37 s each on one H100.", "r²SCAN single point with a search for lower states in our DFT code, 2 runs (246 atoms): 21 s each on one H200.", "HSE06 relaxation in our DFT code (247 atoms): 280 s on 32 vCPUs (AMD EPYC).", "HSE06 single point with a search for lower states in our DFT code, 4 runs (246 to 247 atoms): 54 to 70 s each on one H200.", "HSE06 relaxation in our DFT code, 3 runs (246 atoms): 25 to 45 s each on one H200.", "HISS single point with a search for lower states in our DFT code, 3 runs (246 to 247 atoms): 81 to 253 s each on one H200.", "HISS single point with a search for lower states in our DFT code, 2 runs (246 to 247 atoms): 70 to 79 s each on one H100.", "TASK single point with a search for lower states in our DFT code, 4 runs (246 to 247 atoms): 102 to 271 s each on 32 vCPUs (AMD EPYC).", "r²SCAN relaxation in our DFT code, 4 runs (247 atoms): 15 to 38 s each on one H100.", "relaxations with a learned potential, and not DFT, 2 runs (247 atoms): 7 to 12 s each on one shared H100.", "HSE06 relaxation in our DFT code, 2 runs (247 atoms): 24 to 58 s each on one H100.", "HSE06 single point with a search for lower states in our DFT code (247 atoms): 55 s on one H100."]}